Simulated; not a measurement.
{"formula": "BaSbO3", "space_group": "C2/m", "property": "relaxed structure and formation energy", "method": {"name": "r²SCAN", "program": "dft", "known_error": "On oxides and halides in our tests, it missed measured formation enthalpies by 0.07 eV per atom and volumes by 1% on average. Its competing phases and elements may have used any of our builds. Put on one zero, their energies agreed within 0.13 meV per atom in nine of ten, but about one magnetic run in fifty ended in another state."}, "notes": ["A learned potential took the relaxation's first steps, and DFT finished it. No distortion of lower symmetry was looked for, except any that an order of spins or orbitals brings, so the crystal may be unstable against one.", "The values with spin–orbit coupling rest on a further run, with no atom moved. All the others leave it out.", "The hull is built from a list of measured and predicted phases of these elements, in the same method. Most of those were relaxed by a learned potential and then loosely by DFT, which in a few left the potential's cell as it was.", "A label such as Sb1 counts that element's sites, in the structure's order.", "The formation energy is relative to bcc Ba, rhombohedral Sb and O₂ molecules."], "caution": "Some of these results are doubtful; see the notes after them.", "structure": {"cell": {"a": 10.383, "b": 5.991, "c": 6.014, "beta": 125.34}, "sites": [["Ba", "4i", 0.2497, 0, 0.749], ["Sb", "2a", 0, 0, 0], ["Sb", "2d", 0, 0.5, 0.5], ["O", "4i", 0.264, 0, 0.2296], ["O", "8j", 0.0176, 0.2631, 0.2822]], "relaxed_in": "r²SCAN", "before_relaxation": {"source": "a calculated one from the Open Quantum Materials Database", "space_group": "C2/m", "cell": {"a": 10.399, "b": 5.999, "c": 6.037, "beta": 125.37}, "sites": [["Ba", "4i", 0.2503, 0, 0.7485], ["Sb", "2a", 0, 0, 0], ["Sb", "2d", 0, 0.5, 0.5], ["O", "4i", 0.2622, 0, 0.2217], ["O", "8j", 0.0214, 0.2617, 0.2843]]}}, "values": {"formation_energy_eV_per_atom": -2.199, "energy_above_hull_meV_per_atom": 69, "cohesive_energy_eV_per_atom": 4.82, "band_gap_eV": 1.04, "gap_is_direct": false, "least_direct_gap_eV": 2.12, "density_g_per_cm3": 6.68, "volume_Å3_per_atom": 15.26, "magnetic_order": "none", "formation_energy_with_spin_orbit_eV_per_atom": -2.19, "band_gap_with_spin_orbit_eV": 1.01, "least_direct_gap_with_spin_orbit_eV": 2.1, "dimensions_of_bonding": 3, "is_polar": false, "nearest_neighbours_Å": {"Sb–O": 2.01, "Ba–O": 2.81}, "neighbours": {"Ba": "12 O at 2.81 to 3.21 Å [BaO₁₂ cuboctahedron]", "Sb1": "6 O (4 at 2.24 and 2 at 2.25 Å) [SbO₆ octahedron]", "Sb2": "6 O at 2.01 Å [SbO₆ octahedron]", "O1": "2 Sb at 2.01 and 2.25 Å (169° apart) and 4 Ba (1 at 2.81, 2 at 3.01 and 1 at 3.21 Å)", "O2": "2 Sb at 2.01 and 2.24 Å (172° apart) and 4 Ba at 2.89 to 3.12 Å"}, "shortest_distances_of_other_pairs_Å": {"Ba–Sb": 3.67}, "lowest_mixture_of_other_formulas": [{"formula": "Ba2Sb2O5", "space_group": "Pnma", "share_of_atoms": 0.45, "formation_energy_eV_per_atom": -2.276, "structure_is_from": "the Materials Project"}, {"formula": "BaSb2O6", "space_group": "P-31m", "share_of_atoms": 0.3, "formation_energy_eV_per_atom": -2.075, "structure_is_from": "the Materials Project"}, {"formula": "Ba4Sb2O9", "space_group": "P6_3/m", "share_of_atoms": 0.25, "formation_energy_eV_per_atom": -2.485, "structure_is_by_analogy": true}], "energy_above_that_mixture_meV_per_atom": 69}, "measured": ["Measured on BaSbO3 (breathing-distorted cubic perovskite, Fm-3m): smallest direct gap 2.54 eV (powder, 300 K, diffuse reflectance spectroscopy)."], "notes_on_the_results": {"notes": ["Through its 12 O, Ba shares faces with 6 Ba and 8 Sb, and corners with 12 Ba. Through its 6 O, each Sb shares faces with 8 Ba, and corners with 6 Sb (Sb–O–Sb 169 to 172°).", "Another structure of this formula, one built by analogy with a form of BaBiO₃, in space group R-3, is level with the crystal, and has nearly the same volume.", "The relaxed crystal is itself among the listed phases, one built by analogy with a form of BaBiO₃.", "No moments survive from a start with parallel spins.", "The band gap is indirect, from the zone-boundary point k = (0.5, 0.5, −0.5) to the zone-boundary point k = (0, 0, 0.5). The least direct gap lies at the zone-boundary point k = (0, 0, 0.5). Here k is in the reciprocal axes of the conventional cell.", "At its size, the gap in r²SCAN is typically 20 to 40% too narrow, by our tests, and can be under half the real one."]}, "run_times": {"relaxation_and_ground_state": ["The learned potential PET-MAD, first guess at the structure, which DFT may not use (10 atoms): 14 s on 4 vCPUs (AMD EPYC).", "r²SCAN single point, 3 runs (10 atoms): from 6 s (48 k-points) to 18 s (280 k-points) on 4 vCPUs (AMD EPYC), summing to 36 s.", "r²SCAN relaxation (10 atoms, 5×5×5 k-mesh, 7 steps): 8 s on 16 vCPUs (AMD EPYC).", "r²SCAN single point with band energies (10 atoms, 4×4×4 k-mesh, bands at 136 k-points): 8 s on 16 vCPUs (AMD EPYC).", "r²SCAN single point with band energies, 2 runs (10 atoms, 4×4×4 k-mesh): 7 s (bands at 15 k-points) and 12 s (bands at 99 k-points) on 4 vCPUs (AMD EPYC).", "r²SCAN+SOC single point with band energies (10 atoms, 48 k-points, bands at 10 k-points): 7 s on 16 vCPUs (AMD EPYC).", "Together these used 11 vCPU-minutes."]}}